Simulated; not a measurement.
{"material": "amorphous SiO₂/largely crystalline HfO₂ with an oxide layer of 50% B and 50% In", "family": "dipole layers between amorphous silica and largely crystalline hafnia", "design": {"dopant": "B", "codopant": "In", "share": 50}, "added_cations_1e14_per_cm2": {"B": 3.63, "In": 3.63}, "method": "Learned potentials made this structure. NEP89 quenched the two films, and PET-MAD relaxed them, and then, with every mass set to 25 u, melted the middle of the stack at 5000 K, held it at 3200 K for 4.5 ps, cooled it to 1400 K in 9 ps and then to 100 K, and relaxed it. r²SCAN at 500 eV (PAW, Γ point, dipole correction) then relaxed it for up to 12 steps, towards 0.12 eV/Å. Atoms tagged 0 stayed where the potentials put them, and those tagged 2 moved as one body. The undoped stacks' and crystalline oxides' values were calculated beforehand in the DFT code, with the same PAW files. A threshold shift is the vacuum step of a blank, which is the same stack with a layer of HfO₂, less this stack's.", "check_against_measurements": "This method missed its check: for six elements, differences between mean shifts were 0.32 V off, where 0.25 was allowed and predicting no change gives 0.44. That supports a large change's direction, and not its size. The other quantities are unchecked. No measured shift was compared for B. No measured shift was compared for In.", "limits": "There is no silicon channel, gate metal or fixed charge, and the layer was put at the interface by hand. The potentials have no explicit long-range electrostatics. PET-MAD's energies favour large dipoles more than r²SCAN's do, so it probably exaggerates differences between layers. The slab's free faces can set its gap. The melt's height is fixed by an assumed volume for each oxide, which the added thickness mostly repeats.", "note": "This is one small glass. Its step scatters from glass to glass by 0.6 to 1.2 V, depending on the layer, so only the mean of many is a prediction. A state's shares are as the DFT code divides it among the atoms, and another division would give other shares.", "zero_of_the_shifts": "The blank only adds HfO₂ to HfO₂, which should shift nothing, yet its vacuum step lies 0.26 ± 0.05 V from that of the stack with no layer, for an unknown cause. So the zero of these shifts is unsure by about that much, and those from the blank were mostly more negative than the measured ones. This layer's mean shift is negative from the blank and positive from the stack with no layer, so the calculation doesn't show which way it moves a threshold.", "threshold_shift_of_all_cells_V": {"mean": -0.071, "standard_error": 0.074, "cells": 126, "mean_from_the_stack_with_no_layer": 0.189}, "r2SCAN": {"vacuum_step_hafnia_less_silica_eV": -1.812, "slab_gap_eV": 3.454, "highest_filled_state_shares": {"O": 0.95, "Si": 0.0, "Hf": 0.0, "B": 0.0, "In": 0.04}, "lowest_empty_state_shares": {"O": 0.54, "Si": 0.02, "Hf": 0.05, "B": 0.02, "In": 0.37}, "threshold_shift_V": 0.268, "largest_force_left_eV_per_angstrom": 0.094, "dopants": {"B": {"effective_coordination_number": 3.06, "oxygen_bond_angstrom": 1.397, "share_of_its_oxygens_on_Si": 0.15, "share_of_its_oxygens_on_Hf": 0.69}, "In": {"effective_coordination_number": 4.49, "oxygen_bond_angstrom": 2.121, "share_of_its_oxygens_on_Si": 0.2, "share_of_its_oxygens_on_Hf": 0.53}}, "Si_O_Si_bridges": 45, "oxygens_on_one_Si": 6, "O_O_bonds": 0}, "structure_from_the_learned_potentials": {"cell_angstrom": [10.5, 10.5, 29.0], "elements": "O Si Si Si O O O Si O O O O O O O Si O O Si Si O O Si O O Si O O Si O Si O Si O Si O O O Si O O O O O Si Si O O O Si O O O O Si O O Si O O O O O Si O Si O Si Si Si O O O O O Hf O Hf O O Hf Hf Hf Hf Hf O O O Hf O O O O Hf O Hf O O O O O O O O O O O O O Hf O Hf Hf O Hf Hf O O O O Hf Hf O O O Hf O O Hf O Hf Hf Hf O O O Hf O O O O Hf O O O O O O B B In In O O B O In O O B O O O In", "tags": "11101010011010101100010010001110100001111110111101101010100001010011101011112111111121212122222122121222122212212221111121112221112222112212212111111111111111111111", "positions_angstrom": [[0.513, 7.505, 12.984], [6.232, 9.712, 10.416], [1.765, 6.94, 12.105], [6.634, 8.382, 7.54], [5.355, 1.086, 12.767], [3.826, 2.789, 8.855], [7.53, 10.171, 11.277], [9.465, 2.589, 8.308], [0.504, 2.255, 7.844], [8.457, 6.522, 13.161], [1.403, 7.252, 10.528], [0.215, 10.23, 7.802], [5.322, 8.698, 11.335], [9.564, 5.928, 6.121], [5.343, 0.549, 10.193], [0.152, 10.073, 6.166], [0.404, 3.028, 11.782], [6.189, 2.936, 10.884], [8.408, 1.641, 5.871], [4.251, 2.934, 7.316], [5.741, 6.997, 7.542], [4.238, 0.121, 16.484], [5.97, 5.375, 7.463], [7.142, 5.053, 6.399], [6.863, 5.476, 11.387], [5.689, 0.572, 6.133], [8.088, 7.968, 6.997], [10.138, 7.206, 8.431], [10.457, 1.716, 10.923], [1.644, 5.293, 12.327], [6.026, 4.494, 10.442], [8.391, 1.663, 7.506], [3.433, 3.564, 10.196], [6.766, 9.087, 8.982], [2.854, 0.858, 6.179], [1.548, 0.157, 5.507], [4.211, 0.313, 5.463], [1.141, 0.998, 10.039], [10.382, 6.897, 9.991], [8.588, 1.857, 16.11], [4.415, 4.818, 10.514], [8.92, 9.07, 13.204], [1.938, 4.096, 9.999], [4.683, 4.481, 7.016], [9.43, 7.675, 12.59], [4.728, 8.094, 12.724], [4.485, 9.104, 14.018], [9.334, 2.269, 9.88], [3.076, 2.492, 6.254], [7.498, 0.958, 15.193], [10.212, 5.318, 10.433], [6.43, 4.784, 8.899], [9.354, 7.72, 10.946], [9.149, 4.119, 7.912], [6.96, 5.877, 12.967], [2.651, 0.53, 7.789], [5.796, 7.001, 13.25], [9.586, 7.378, 6.898], [9.504, 0.503, 5.473], [8.792, 3.213, 5.472], [6.974, 1.133, 5.283], [3.659, 2.422, 11.319], [6.045, 9.573, 6.628], [5.154, 1.723, 11.329], [5.433, 1.809, 7.17], [8.686, 4.574, 6.418], [9.87, 0.637, 11.924], [8.527, 10.463, 12.501], [0.871, 4.442, 11.155], [1.196, 0.878, 8.423], [7.99, 0.942, 13.672], [10.424, 8.464, 6.0], [8.268, 2.529, 20.048], [6.107, 1.809, 15.402], [1.397, 2.676, 20.072], [8.191, 6.023, 17.529], [10.173, 1.268, 21.902], [3.191, 3.87, 19.515], [6.294, 5.082, 17.517], [10.186, 2.821, 18.1], [4.942, 1.217, 18.097], [10.253, 4.242, 19.54], [10.373, 9.074, 19.555], [6.629, 8.942, 19.565], [6.673, 5.047, 23.291], [10.121, 5.767, 17.988], [4.924, 8.999, 23.655], [2.436, 1.869, 14.284], [4.924, 7.631, 22.185], [6.501, 2.579, 17.987], [3.168, 3.796, 21.705], [6.672, 6.515, 21.896], [10.176, 3.796, 21.708], [10.172, 5.045, 23.294], [3.17, 1.267, 21.9], [8.37, 1.604, 18.293], [4.92, 3.75, 23.655], [1.425, 8.996, 23.657], [8.027, 7.708, 16.406], [10.172, 6.515, 21.9], [4.698, 10.271, 19.398], [1.425, 3.749, 23.667], [1.422, 0.938, 23.717], [8.422, 0.942, 23.716], [1.427, 7.831, 20.08], [8.419, 6.194, 23.714], [6.68, 3.794, 21.708], [4.924, 0.94, 23.709], [8.342, 4.249, 16.279], [4.923, 2.381, 22.184], [6.68, 9.044, 21.702], [1.188, 1.404, 18.367], [1.422, 7.63, 22.182], [1.421, 6.192, 23.715], [8.423, 7.632, 22.183], [3.981, 8.597, 15.926], [4.905, 2.546, 20.005], [4.876, 7.825, 20.052], [2.101, 5.472, 15.875], [0.507, 8.5, 17.617], [10.173, 10.292, 23.288], [3.139, 9.012, 19.663], [3.466, 5.101, 17.775], [8.293, 4.976, 19.411], [3.174, 6.516, 21.9], [6.675, 10.296, 23.287], [10.175, 9.045, 21.701], [9.809, 0.349, 18.86], [6.537, 3.941, 19.558], [8.55, 8.376, 20.018], [1.422, 2.383, 22.191], [8.425, 2.385, 22.189], [3.172, 10.292, 23.286], [8.428, 3.75, 23.666], [5.844, 8.514, 16.92], [2.001, 8.714, 15.794], [3.172, 5.044, 23.292], [6.676, 1.266, 21.897], [7.046, 0.095, 18.497], [4.924, 6.192, 23.717], [8.426, 8.999, 23.658], [4.976, 6.534, 18.227], [3.172, 9.044, 21.7], [1.561, 5.135, 19.495], [1.675, 10.375, 19.573], [3.107, 2.242, 18.116], [4.323, 6.523, 16.104], [3.236, 7.456, 12.469], [1.174, 9.331, 16.683], [9.193, 3.265, 15.834], [1.533, 6.504, 17.725], [4.246, 1.07, 14.461], [4.9, 5.13, 19.785], [3.29, 7.886, 17.983], [7.109, 8.707, 16.35], [6.88, 7.13, 18.737], [1.856, 3.635, 14.907], [7.398, 9.95, 15.77], [6.754, 4.614, 13.893], [3.516, 5.28, 16.241], [4.051, 4.122, 15.598], [10.337, 3.337, 15.222], [1.124, 0.182, 16.799], [6.144, 3.966, 15.694]]}, "structure_after_r2SCAN": {"cell_angstrom": [10.5, 10.5, 29.0], "elements": "O Si Si Si O O O Si O O O O O O O Si O O Si Si O O Si O O Si O O Si O Si O Si O Si O O O Si O O O O O Si Si O O O Si O O O O Si O O Si O O O O O Si O Si O Si Si Si O O O O O Hf O Hf O O Hf Hf Hf Hf Hf O O O Hf O O O O Hf O Hf O O O O O O O O O O O O O Hf O Hf Hf O Hf Hf O O O O Hf Hf O O O Hf O O Hf O Hf Hf Hf O O O Hf O O O O Hf O O O O O O B B In In O O B O In O O B O O O In", "tags": "11101010011010101100010010001110100001111110111101101010100001010011101011112111111121212122222122121222122212212221111121112221112222112212212111111111111111111111", "positions_angstrom": [[0.542, 7.5, 12.986], [6.215, 9.73, 10.381], [1.777, 6.895, 12.115], [6.634, 8.382, 7.54], [5.395, 1.101, 12.718], [3.826, 2.789, 8.855], [7.509, 10.089, 11.281], [9.465, 2.589, 8.308], [0.504, 2.255, 7.844], [8.502, 6.506, 13.126], [1.419, 7.168, 10.534], [0.215, 10.23, 7.802], [5.218, 8.729, 11.217], [9.564, 5.928, 6.121], [5.401, 0.609, 10.146], [0.152, 10.073, 6.166], [0.388, 2.996, 11.788], [6.217, 2.994, 10.896], [8.408, 1.641, 5.871], [4.251, 2.934, 7.316], [5.741, 6.997, 7.542], [4.209, 0.176, 16.334], [5.97, 5.375, 7.463], [7.142, 5.053, 6.399], [6.866, 5.576, 11.309], [5.689, 0.572, 6.133], [8.088, 7.968, 6.997], [10.138, 7.206, 8.431], [10.468, 1.687, 10.91], [1.606, 5.238, 12.377], [6.022, 4.538, 10.436], [8.391, 1.663, 7.506], [3.436, 3.574, 10.189], [6.766, 9.087, 8.982], [2.854, 0.858, 6.179], [1.548, 0.157, 5.507], [4.211, 0.313, 5.463], [1.174, 1.009, 10.034], [10.384, 6.875, 9.988], [8.607, 1.943, 15.902], [4.407, 4.839, 10.506], [8.94, 9.068, 13.216], [1.932, 4.095, 10.026], [4.683, 4.481, 7.016], [9.462, 7.683, 12.587], [4.726, 8.113, 12.63], [4.462, 9.168, 13.865], [9.344, 2.255, 9.877], [3.076, 2.492, 6.254], [7.493, 1.027, 15.036], [10.188, 5.301, 10.452], [6.43, 4.784, 8.899], [9.399, 7.741, 10.946], [9.149, 4.119, 7.912], [6.984, 5.94, 12.891], [2.651, 0.53, 7.789], [5.879, 7.119, 13.173], [9.586, 7.378, 6.898], [9.504, 0.503, 5.473], [8.792, 3.213, 5.472], [6.974, 1.133, 5.283], [3.69, 2.438, 11.309], [6.045, 9.573, 6.628], [5.196, 1.763, 11.294], [5.433, 1.809, 7.17], [8.686, 4.574, 6.418], [9.9, 0.543, 11.845], [8.546, 10.43, 12.45], [0.84, 4.41, 11.16], [1.196, 0.878, 8.423], [8.006, 1.002, 13.528], [10.424, 8.464, 6.0], [8.341, 2.636, 19.819], [6.09, 1.844, 15.296], [1.439, 2.767, 19.824], [8.236, 6.101, 17.3], [10.225, 1.369, 21.66], [3.231, 3.957, 19.271], [6.329, 5.173, 17.312], [10.242, 2.926, 17.843], [5.024, 1.303, 17.888], [10.297, 4.319, 19.303], [10.419, 9.192, 19.315], [6.674, 9.027, 19.303], [6.725, 5.148, 23.048], [10.154, 5.86, 17.778], [4.977, 9.1, 23.413], [2.401, 1.955, 14.14], [4.977, 7.732, 21.942], [6.561, 2.698, 17.769], [3.221, 3.898, 21.462], [6.725, 6.616, 21.654], [10.229, 3.898, 21.465], [10.225, 5.147, 23.051], [3.223, 1.369, 21.657], [8.434, 1.709, 18.071], [4.972, 3.851, 23.413], [1.478, 9.097, 23.414], [8.013, 7.772, 16.174], [10.224, 6.617, 21.658], [4.766, 10.358, 19.177], [1.477, 3.85, 23.425], [1.474, 1.04, 23.475], [8.475, 1.043, 23.474], [1.477, 7.947, 19.85], [8.472, 6.295, 23.472], [6.732, 3.896, 21.465], [4.976, 1.041, 23.467], [8.371, 4.333, 16.07], [4.976, 2.482, 21.941], [6.733, 9.145, 21.459], [1.251, 1.508, 18.085], [1.474, 7.732, 21.939], [1.474, 6.293, 23.472], [8.476, 7.734, 21.94], [3.974, 8.671, 15.757], [4.966, 2.63, 19.77], [4.92, 7.919, 19.811], [2.121, 5.57, 15.671], [0.5, 8.581, 17.384], [10.225, 10.394, 23.045], [3.19, 9.118, 19.431], [3.528, 5.162, 17.545], [8.34, 5.062, 19.182], [3.227, 6.618, 21.658], [6.728, 10.397, 23.044], [10.227, 9.146, 21.458], [9.87, 0.476, 18.667], [6.583, 4.05, 19.339], [8.6, 8.493, 19.769], [1.474, 2.484, 21.949], [8.477, 2.486, 21.946], [3.224, 10.393, 23.044], [8.48, 3.852, 23.423], [5.855, 8.603, 16.789], [2.008, 8.797, 15.576], [3.224, 5.146, 23.049], [6.729, 1.368, 21.654], [7.097, 0.211, 18.275], [4.977, 6.294, 23.475], [8.479, 9.1, 23.415], [5.019, 6.619, 18.01], [3.224, 9.145, 21.457], [1.608, 5.227, 19.244], [1.744, 10.478, 19.286], [3.179, 2.33, 17.889], [4.352, 6.608, 15.894], [3.264, 7.371, 12.457], [1.159, 9.414, 16.446], [9.218, 3.356, 15.603], [1.551, 6.601, 17.484], [4.187, 1.131, 14.334], [4.938, 5.219, 19.576], [3.297, 7.957, 17.773], [7.107, 8.779, 16.166], [6.931, 7.187, 18.537], [1.852, 3.796, 14.576], [7.4, 10.022, 15.606], [6.713, 4.649, 13.752], [3.54, 5.36, 16.021], [4.048, 4.219, 15.34], [10.349, 3.432, 14.97], [1.082, 0.263, 16.552], [6.131, 3.998, 15.552]]}, "run_times": ["melt and quench of 2 cells with the learned potential PET-MAD, 64 runs (164 atoms): 2,041 to 6,182 s each on 4 vCPUs (AMD EPYC, Intel Xeon).", "r²SCAN relaxation, 128 runs (164 atoms): 115 to 1,090 s each on 16 vCPUs (AMD EPYC, Intel Xeon).", "HSE06 single point, 4 runs (164 atoms): 442 to 849 s each on 16 vCPUs (AMD EPYC, Intel Xeon)."]}